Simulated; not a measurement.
{"formula": "Sc7Mg", "space_group": "I4mm", "property": "orbital make-up of the electronic states", "method": {"name": "r²SCAN, with Löwdin's projections of the states", "program": "our DFT code", "known_error": "In our tests on 61 crystals, our DFT code and VASP agreed within 0.05 eV on a centre and 1 point on a share nine times in ten, but another choice of orbitals often changes a share by 10 to 60% of itself, and typically moves a centre by 0.1 eV, or by 0.3 for an early metal's d and 0.7 for a metal's p."}, "notes": ["Our DFT code projects the states on free atoms' orbitals, made orthogonal by Löwdin's method, and our own script averages over energy, so counts and shares are approximate.", "The remaining notes are on the crystal's structure and ground state.", "r²SCAN can give a metal moments that are too large, or that the real one lacks, and can choose the wrong order."], "caution": "The crystal's structure or ground state is in some doubt; see the notes after the results.", "values": {"filled_shells": null, "shares_at_the_fermi_level_percent": null}, "structure": {"cell": {"a": 6.757, "c": 8.735}, "sites": [["Sc", "2a", 0, 0, 0], ["Sc", "4b", 0, 0.5, 0.0004], ["Sc", "8c", 0.2472, 0.2472, 0.2549], ["Mg", "2a", 0, 0, 0.5046]], "relaxed_in": "r²SCAN", "starting_structure": "a calculated one from the Alexandria database"}, "ground_state": {"method": "r²SCAN", "program": "our DFT code", "energy_above_hull_meV_per_atom": 79, "magnetic_order": "antiferromagnetic"}, "notes_on_the_results": {"notes": ["A run for this analysis departs from the ground state's: a moment differs by 0.62 μB. So one of the two isn't converged, or they are in different states. For that reason its figures, which follow, don't count as the crystal's values. Filled states per atom, of the shells that this analysis covers, with their centre, and in brackets their mean energies around the 10% and the 90% mark: Sc 3d, 1.9 electrons at −0.77 eV (−2.02 to −0.12). Energies are from the Fermi level, and states are counted down to −17 eV. A shell may have gaps between its marks, and a little weight in a distant band can pull either one far out. The d shell of Sc is wide enough to take in part of its neighbours' states, so its count can be too high.", "A run for this analysis departs from the ground state's: a moment differs by 0.62 μB. So one of the two isn't converged, or they are in different states. For that reason its figures, which follow, don't count as the crystal's values. States at the Fermi level, per eV and per atom of each element: Sc 3d 0.944. So the states there are 86% Sc 3d and 14% in other orbitals. The d shell of Sc is wide enough to take in part of its neighbours' states, so its share can be too high. All the states, of both spins, per eV and atom: 0.963 at the Fermi level. Below it they average 1.979 over 0.3 eV and 1.130 over 1.5 eV, and above it 1.261 and 1.520. Within 1.5 eV of the Fermi level, and averaged over about 0.1 eV, that density is highest (2.17) at +0.35 eV. It is lowest (0.76) at −1.40 eV.", "The remaining notes are on the crystal's structure and ground state.", "The crystal's structure is within 0.1 Å of space group I4/mmm.", "The crystal's relaxation began in space group Fm-3m with 8 atoms in the primitive cell, and didn't keep that symmetry.", "Against the structure on which the magnetic orders were first compared, the lowest one's relaxation strains the crystal by up to 6.2%."]}, "run_times": {"this_property": ["Our DFT code, r²SCAN single point with density of states, 4 runs (16 atoms, 800-point k-mesh for the density of states, spin-polarised): from 3.0 min (144 k-points) to 12 min (384 k-points) on 16 vCPUs (AMD EPYC), summing to 24 min."]}}